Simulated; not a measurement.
{"fragment": "MoOCl2", "formula": "MoOCl2", "covered_by": "O*, 15 in the cell, or 12.1 a nm²", "face": "tetragonal MoSi₂(112)", "about": "Part of a network of reactions for the thermal atomic layer deposition of MoSi2 on itself. The slab was cut from the crystal at rev-vdW-DF2's lattice (a = 3.215, c = 7.867 Å), and is 8.3 Å thick, with its lowest 57% of atoms held and Si outermost. In rev-vdW-DF2 it had the lowest surface energy of 19 endings of 9 low-index faces that aren't polar, each in its smallest cell, at chemical potentials midway between those of the film's equilibria with its two neighbouring solids. In rev-vdW-DF2's tests of this slab with Cl, CO and an adatom, a finer k-mesh than the energies' moved an energy of adsorption by up to 0.02 eV (1.8%), a wider cell (where the site was the same) by 0.03 eV (2.3%), and more held layers by 0.09 eV (7.4%), where the percentages are of those energies' mean size. Its outer atoms shift off their symmetric places, in patterns that lie within 0.02 eV a cell of one another. The film is taken to be this form of the crystal, though it may grow in another, or be amorphous.", "method": "Plane-wave PAW DFT in our DFT code. rev-vdW-DF2 made the structures and vibrations, from starts that learned potentials proposed, and r²SCAN+rVV10, optB88-vdW and RPBE are single points on those structures. optB88-vdW is close kin to rev-vdW-DF2, so their agreement shows little. RPBE has no dispersion, so it binds large fragments too weakly, to the slab and to each other. A star marks what is adsorbed. Energies are electronic, with no zero-point energy unless they say so. PET-MAD ran with D3 dispersion. The slab is Mo24Si60, with its lowest 48 atoms held, in a cell of 1.24 nm² by 25 Å, with a dipole correction. Its k-mesh is 2×2 shifted for structures and 3×3 for energies, which are extrapolated from a Gaussian smearing of 0.2 eV. Each energy had a search for lower electronic states. rev-vdW-DF2's also tested for a magnet, and the other methods have spin only where it found one. In a bond or a structure the slab's atoms are marked (s) and the layer's (l), and z is from the slab's highest atom under the layer alone. Atoms count as bonded within 1.22 times the sum of their covalent radii plus 0.1 Å, and hollows of different stacking aren't told apart. Wavenumbers are with the slab held still, so by the reduced mass the stretch of a bond to one of its atoms is too low, by up to about half where that atom is much the lighter. The layer is held still too, so the stretch of a heavy atom's bond to one of its light atoms can be several times too low. The layer's copies are spectators, and whatever the equation names is added to them. Every structure has that same count, which stay whole on the slab but are arranged anew, and its energy is taken against the layer alone, as its own search arranged it, which needn't be the lowest way. What is added can squeeze the spectators into the rest of a small cell, which can cost more than on a wide face at this coverage. Only a metal atom that is added, bare or in a complex, may bond to spectators, and not if one of its ligands is their like. Any other bond to one counts as another species, and so as another step. Whether such a layer would form, or last at a process's temperature, isn't tested here.", "the_layer_alone_in_rev-vdW-DF2": {"copies_by_their_bonds": {"O to 2 Si": 9, "O to 1 Mo and 2 Si": 6}, "it_rebuilds_the_face": "It moves atoms of the slab by up to about 1.5 Å."}, "known_errors": ["Against 9 binding energies of H, O and small molecules on Ru, Rh and Ir, derived from measurements, the mean absolute error was 0.33 eV (29% of the mean size) in rev-vdW-DF2, 0.49 (43%) in r²SCAN+rVV10, 0.33 (29%) in optB88-vdW and 0.29 (25%) in RPBE. In rev-vdW-DF2, all of them were too strong. RPBE's error is mostly that of NH₃ and two alkanes, which it binds too weakly or not at all. In rev-vdW-DF2, 7 differences between them of over 0.2 eV (0.61 on average) were 25% off, and 100% had the right sign. So rev-vdW-DF2 missed our pass mark (0.2 eV and 25%, with differences under 50% off and 85% right in sign). Trends between faces are barely tested. No measured case had a halogen, a precursor or a large ligand, or was on Mo or a compound.", "In all 26 whole reactions that were checked against tabulated enthalpies (of metal halides, carbonyls and RuO₄), all four methods put the way from the gaseous precursor to the film too far uphill, by a mean 1.6 to 1.9 eV a molecule (47% to 57% of the mean size). Their spread doesn't show this error, and how it's shared among the steps is unknown.", "That check is of clean faces. Among spectators only two values were checked, water's binding among O on Ru and CO's barrier to burning among O on Rh (with 0.44 of a layer, against the measured 0.5), and the mean absolute error was 0.18 eV (20% of the mean size) in rev-vdW-DF2, 0.33 (37%) in r²SCAN+rVV10, 0.18 (21%) in optB88-vdW and 0.27 (30%) in RPBE. These are too few for a pass.", "A lower arrangement may exist. A fragment that is no step's reactant has seldom had such a start.", "Of 161 random states and tops on covered faces, a search twice as long from another seed found one lower by over 0.1 eV for 29 (18%), by 1.12 eV at most, and only a higher one for 25. It found one for 1 of the 2 that had none.", "In 14 random cases with no spin in the narrower cells, VASP's r²SCAN+rVV10 gave the saddles' heights over their two ends within 0.008 eV of this program's on average (1.0% of their mean size), and 0.04 eV at worst."], "search": "The learned potential PET-MAD relaxed 56 starts, and then 32 changes to the lowest. Some were set aside, as it bonded to a spectator (23 starts); one of the slab's atoms left its site (7 starts); it broke up (5 starts). Another learned potential relaxed the lowest again. DFT relaxed 3 of the proposed structures.", "reaction": "MoOCl2(g) → MoOCl2*", "its_energy_eV": {"covered": {"rev-vdW-DF2": -1.28, "r²SCAN+rVV10": -1.66, "optB88-vdW": -1.05, "RPBE": 0.52, "range": "2.18 eV, 193% of their mean size (0.61 eV without RPBE)", "signs": "differ, but only by RPBE's"}, "clean": {"rev-vdW-DF2": -4.08, "r²SCAN+rVV10": -4.32, "optB88-vdW": -3.98, "RPBE": -2.58}}, "rise_from_the_clean_face_eV": {"rev-vdW-DF2": 2.8, "r²SCAN+rVV10": 2.66, "optB88-vdW": 2.93, "RPBE": 3.1, "range": "0.44 eV, 15% of their mean size (0.27 eV without RPBE)", "signs": "agree"}, "in_rev-vdW-DF2": {"bonded": "Mo to 2 Mo and 5 Si; Cl to 1 Si (×2); O to 1 Mo and 1 Si", "bonded_on_the_clean_face": "Mo to 2 Mo and 4 Si; Cl to 1 Si; O to 1 Mo and 1 Si", "bonds_to_the_slab_Å": {"Mo1–Si(s)": [2.48, 2.52, 2.6, 2.64, 3.03], "Mo1–Mo(s)": [3.12, 3.24], "Cl2–Si(s)": [2.33], "Cl3–Si(s)": [2.21], "O4–Si(s)": [1.69], "O4–Mo(s)": [2.2]}, "own_bonds_Å": {"Mo1–Cl2": 2.48, "Mo1–Cl3": 2.54, "Mo1–O4": 2.1}, "bader_charge_e": -1.8, "bader_charges_e": {"Mo1": 0.79, "Cl2": -0.58, "Cl3": -0.65, "O4": -1.36}, "work_function_eV": {"the_layer_alone": 5.82, "with_it": 5.76}, "to_the_nearest_spectators_Å": ["Cl3–O(l) 2.88", "O4–O(l) 3.02", "Cl3–O(l) 3.06"], "structure_Å": "Mo1 0.00 0.00 0.04; Cl2 0.66 -1.73 1.69; Cl3 -1.74 0.58 1.80; O4 0.66 1.96 -0.29; Si(s) 0.03 -0.04 -2.48; Mo(s) -0.86 2.34 -1.84; Mo(s) 2.43 -0.91 -1.90; Si(s) 2.08 1.31 -0.91; Si(s) -1.54 -1.57 -1.10; Si(s) -2.48 1.73 0.07; Si(s) 0.94 -2.36 -0.53; O(l) -2.46 3.21 0.87; O(l) -0.10 4.69 0.74; O(l) -4.05 1.00 -0.17"}, "doubts": ["Some of these results are doubtful; see the notes after them."], "notes_on_the_results": {"doubts": ["MoOCl2*, with the layer, moves an atom of the slab by about 1.58 Å, so it doesn't simply lie on the face as that was cut.", "In rev-vdW-DF2 2 of 3 starts of MoOCl2* didn't stay as they were. The lowest of those moved an atom of the surface by 2.1 Å, 0.03 eV below the given state, which may be short-lived.", "In rev-vdW-DF2 2 of 4 starts of MoOCl2* on the clean face didn't stay as they were. The lowest of those became MoOCl* + Cl*, 0.37 eV below the given state, which may be short-lived."]}, "run_times": ["a search for a fragment's layers with the learned potential PET-MAD (105 atoms): 2,355 s on 16 vCPUs (AMD EPYC).", "anneals by molecular dynamics, and relaxations with a learned potential, and not DFT (99 atoms): 109 s on one shared H100.", "relaxations with a learned potential, and not DFT, 2 runs (99 to 103 atoms): 1 to 2 s each on one shared H100.", "rev-vdW-DF2 relaxation of a slab in our DFT code, 8 runs (99 to 103 atoms): 56 to 363 s each on 16 vCPUs (AMD EPYC, Intel Xeon).", "rev-vdW-DF2 single point on a slab in our DFT code, with a search for lower electronic states, 3 runs (99 to 103 atoms): 24 to 886 s each on 16 vCPUs (AMD EPYC, Intel Xeon).", "a search for a fragment's poses with the learned potential PET-MAD (88 atoms): 473 s on 16 vCPUs (AMD EPYC).", "a search for a fragment's poses among spectators with the learned potential PET-MAD (103 atoms): 369 s on 16 vCPUs (AMD EPYC).", "r²SCAN+rVV10 single point on a slab in our DFT code, with a search for lower electronic states, 2 runs (99 to 103 atoms): 122 to 228 s each on 16 vCPUs (AMD EPYC, Intel Xeon).", "optB88-vdW single point on a slab in our DFT code, with a search for lower electronic states, 2 runs (99 to 103 atoms): 39 to 55 s each on 16 vCPUs (AMD EPYC).", "RPBE single point on a slab in our DFT code, with a search for lower electronic states, 2 runs (99 to 103 atoms): 28 to 59 s each on 16 vCPUs (AMD EPYC, Intel Xeon).", "rev-vdW-DF2 force constants of an adsorbate by finite differences in our DFT code (103 atoms): 437 s on 16 vCPUs (Intel Xeon)."]}